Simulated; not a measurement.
{"formula": "Au14InSb", "space_group": "Amm2", "property": "orbital make-up of the electronic states", "method": {"name": "r²SCAN, with Löwdin's projections of the states", "program": "our DFT code", "known_error": "In our tests on 61 crystals, our DFT code and VASP agreed within 0.05 eV on a centre and 1 point on a share nine times in ten, but another choice of orbitals often changes a share by 10 to 60% of itself, and typically moves a centre by 0.1 eV, or by 0.3 for an early metal's d and 0.7 for a metal's p."}, "notes": ["Our DFT code projects the states on free atoms' orbitals, made orthogonal by Löwdin's method, and our own script averages over energy, so counts and shares are approximate.", "A shell's centre is the mean energy of the middle 80% of its filled states, over all its element's atoms, and its marks are the means around their 10% and 90% points. Its count includes its share of the bonds, so a formally empty shell has one too.", "Energies are from the Fermi level, and states are counted down to −12 eV, or −17 for In 5s, In 5p, Sb 5s and Sb 5p. A shell may have gaps between its marks, so its centre is a mean and needn't be a level. Weight in a distant band can pull a mark far out, and the centre too.", "Densities of states are of both spins, and are converged to about 5%, except beside narrow peaks and in dips. Those at the Fermi level are averaged over about 0.1 eV, so beside a steep edge they take in its tail.", "These states are calculated without spin–orbit coupling, which would split Au 5d, In 5p and Sb 5p."], "caution": "Some of these results are doubtful; see the notes after them.", "values": {"filled_shells": {"Au 5d": {"electrons_per_atom": 9.7, "centre_eV": -4.35, "lower_mark_eV": -6.2, "upper_mark_eV": -2.5}, "In 5s": {"electrons_per_atom": 1.4, "centre_eV": -6.08, "lower_mark_eV": -9.2, "upper_mark_eV": -0.9}, "In 5p": {"electrons_per_atom": 2.4, "centre_eV": -4.44, "lower_mark_eV": -8.6, "upper_mark_eV": -0.7}, "Sb 5s": {"electrons_per_atom": 1.8, "centre_eV": -9.4, "lower_mark_eV": -11.6, "upper_mark_eV": -2.0}, "Sb 5p": {"electrons_per_atom": 3.4, "centre_eV": -4.46, "lower_mark_eV": -7.8, "upper_mark_eV": -0.7}}, "states_at_the_fermi_level_per_eV_per_atom": 0.29, "mean_states_per_eV_per_atom_in_ranges_from_the_fermi_level": {"−1.5 to 0 eV": 0.31, "−0.3 to 0 eV": 0.29, "0 to 0.3 eV": 0.29, "0 to 1.5 eV": 0.28}, "shares_at_the_fermi_level_percent": {"Au 5d": 26, "Sb 5p": 11, "In 5p": 8, "In 5s": 3, "Sb 5s": 2, "the rest": 51}, "states_at_the_fermi_level_per_eV_per_atom_of_its_element": {"Au 5d": 0.084, "In 5s": 0.14, "In 5p": 0.35, "Sb 5s": 0.077, "Sb 5p": 0.52}}, "structure": {"cell": {"a": 9.407, "b": 6.527, "c": 9.569}, "sites": [["Au", "2a", 0, 0, -0.0117], ["Au", "2a", 0, 0, 0.5], ["Au", "4c", 0.2405, 0, 0.6887], ["Au", "4c", 0.2538, 0, 0.1847], ["Au", "4d", 0, 0.2355, 0.2424], ["Au", "4e", 0.5, 0.2372, 0.7623], ["Au", "8f", 0.2429, 0.2495, 0.9357], ["In", "2b", 0.5, 0, 1.0134], ["Sb", "2b", 0.5, 0, 0.5031]], "relaxed_in": "r²SCAN", "starting_structure": "a calculated one from the Alexandria database"}, "ground_state": {"method": "r²SCAN", "program": "our DFT code", "energy_above_hull_meV_per_atom": 61, "magnetic_order": "none"}, "notes_on_the_results": {"notes": ["Within 1.5 eV of the Fermi level the density of states, per eV and atom and averaged over about 0.1 eV, is highest (0.40) at the lower end of that range. Within 1.5 eV of the Fermi level it is lowest (0.24) at +1.35 eV.", "The rest of the states lies in shells that aren't named, such as most elements' outer s, or in no orbital, as between the atoms. At the Fermi level it is so large that the named shells are a poor description. Most metals' empty p shells aren't projected on, so their neighbours' counts and shares take in part of that weight."]}, "run_times": {"this_property": ["Our DFT code, r²SCAN single point with density of states (16 atoms, 196 k-points, 1,008-point k-mesh for the density of states): 2.9 min on 16 vCPUs (Intel Xeon)."]}}